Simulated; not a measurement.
{"formula": "Cs2SnI6", "space_group": "Fm-3m", "property": "band gap", "method": {"name": "HSE06, without phonons or spin–orbit coupling, but for the values that name the coupling", "program": "dft", "known_error": "In our tests on 31 oxides and halides of Zn, Cd, Ga, In, Ge, Sn or Sb, HSE06's gap was nearly always narrower than the measured one, by 0.55 eV on average."}, "notes": ["The change that spin–orbit coupling makes to the gap is from HSE06 made self-consistent with it."], "structure": {"cell": {"a": 11.613}, "sites": [["Cs", "8c", 0.25, 0.25, 0.25], ["Sn", "4a", 0, 0, 0], ["I", "24e", 0.2474, 0, 0]], "relaxed_in": "r²SCAN+rVV10", "starting_structure": "a measured one from the Crystallography Open Database"}, "values": {"band_gap_eV": 0.77, "gap_type": "direct", "valence_top_at": "Γ", "conduction_bottom_at": "Γ", "least_direct_gap_eV": 0.77, "band_gap_with_spin_orbit_eV": 0.63, "least_direct_gap_with_spin_orbit_eV": 0.63}, "ground_state": {"method": "r²SCAN+rVV10", "program": "dft", "energy_above_hull_meV_per_atom": 0, "band_gap_eV": 0.26, "band_gap_with_spin_orbit_eV": 0.18, "magnetic_order": "none"}, "notes_on_the_results": {"notes": ["The coupling changes the ground state's gap, and its direct gaps on average, by so little that the bands are taken not to be inverted by it."]}, "run_times": {"this_property": ["HSE06 single point (9 atoms, 4×4×4 k-mesh): 16 s on 16 vCPUs (AMD EPYC).", "HSE06 single point with band energies, 3 runs (9 atoms): from 16 s (3×3×3 k-mesh, bands at 2 k-points) to 38 s (4×4×4 k-mesh, bands at 2 k-points) on 16 vCPUs, summing to 75 s.", "HSE06+SOC single point (9 atoms, 3×3×3 k-mesh): 63 s on 16 vCPUs (Intel Xeon).", "HSE06+SOC single point with band energies (9 atoms, 3×3×3 k-mesh, bands at 2 k-points): 2.6 min on 32 vCPUs (Intel Xeon).", "Together these used 2.1 vCPU-hours."]}}